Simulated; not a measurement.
{"formula": "BiInO3", "space_group": "Pcca", "property": "phonon spectrum", "method": {"name": "harmonic phonons by finite displacements in r²SCAN", "program": "Our DFT code for the forces and phonopy 4.13 for the interpolation, with our own scripts for the force constants and sums", "known_error": "In our tests of r²SCAN, 11 of 136 crystals with a measured structure had an imaginary mode, and in 7 crystals whose lowest mode was at 20i to 73i cm⁻¹, VASP's lay within 9 cm⁻¹ of it."}, "notes": ["The force constants are from frozen waves at 8 distinct wavevectors, on a superlattice that is at least 10 Å across.", "The LO–TO splitting is from Born charges and ε∞ found by perturbation theory in our DFT code with r²SCAN.", "The zone's boundary is listed only where a wave doubles the cell.", "The dispersion's lines are in the reciprocal axes of the conventional cell, and run from Γ up to the wave that doubles the primitive cell. A point with * is interpolated, which is least sure for the lowest branches, and can make a real mode imaginary. At ζ = 0 the longitudinal modes have their shift for that direction.", "A negative frequency is an imaginary one.", "Wavevectors q are in the reciprocal axes of the conventional cell.", "The vibrations are calculated without spin–orbit coupling, which can shift them with such heavy atoms.", "The remaining notes are on the crystal's structure and ground state.", "The gap of an oxide of Zn, Cd, In or tetravalent Sn in r²SCAN is often half the real one.", "With spin–orbit coupling a gap in r²SCAN is usually too narrow, so it needn't be nearer the real one than the gap without."], "caution": "Some of these results are doubtful; see the notes after them.", "values": {"has_imaginary_modes": true, "most_imaginary_frequency_cm-1": -78, "most_imaginary_at": "Γ", "highest_frequency_cm-1": 650, "optical_frequencies_at_gamma_cm-1": [-78, -63, -46, -36, 24, 50, 62, 75, 76, 77, 104, 108, 111, 111, 123, 130, 146, 146, 151, 158, 160, 169, 170, 193, 202, 205, 219, 236, 241, 248, 249, 253, 290, 304, 318, 320, 332, 352, 353, 410, 412, 417, 423, 490, 514, 521, 549, 555, 557, 560, 588, 592, 612, 612, 625, 629, 650], "frequencies_at_zone_boundary_cm-1": {"q = (0, 0, 1/2)": [-74, -74, -23, -23, 4, 4, 42, 42, 50, 50, 69, 69, 89, 89, 107, 107, 125, 125, 126, 126, 151, 151, 158, 158, 172, 172, 209, 209, 224, 224, 245, 245, 247, 247, 297, 297, 298, 298, 343, 343, 344, 344, 411, 411, 420, 420, 517, 517, 551, 551, 556, 556, 585, 585, 609, 609, 612, 612, 646, 646], "q = (0, 1/2, 0)": [-6, 2, 26, 45, 50, 52, 62, 66, 75, 84, 91, 92, 98, 98, 106, 114, 129, 131, 140, 143, 146, 150, 162, 164, 168, 181, 185, 193, 195, 213, 214, 229, 234, 265, 277, 292, 306, 309, 323, 328, 360, 387, 409, 418, 422, 426, 495, 525, 533, 545, 556, 562, 572, 572, 597, 617, 626, 639, 641, 642], "q = (1/2, 1/2, 0)": [11, 11, 55, 55, 62, 62, 63, 63, 75, 75, 77, 77, 101, 101, 107, 107, 109, 109, 126, 126, 136, 136, 156, 156, 190, 190, 204, 204, 213, 213, 223, 223, 257, 257, 282, 282, 314, 314, 319, 319, 414, 414, 418, 418, 455, 455, 469, 469, 537, 537, 544, 544, 587, 587, 591, 591, 638, 638, 643, 643], "q = (0, 1/2, 1/2)": [24, 24, 30, 30, 54, 54, 63, 63, 78, 78, 90, 90, 100, 100, 118, 118, 120, 120, 145, 145, 146, 146, 159, 159, 177, 177, 193, 193, 202, 202, 213, 213, 256, 256, 290, 290, 308, 308, 340, 340, 349, 349, 419, 419, 420, 420, 517, 517, 544, 544, 549, 549, 568, 568, 616, 616, 629, 629, 640, 640], "q = (1/2, 0, 0)": [30, 30, 32, 32, 53, 53, 60, 60, 63, 63, 70, 70, 107, 107, 120, 120, 127, 127, 138, 138, 147, 147, 160, 160, 177, 177, 179, 179, 203, 203, 234, 234, 260, 260, 270, 270, 324, 324, 327, 327, 406, 406, 408, 408, 480, 480, 485, 485, 528, 528, 531, 531, 599, 599, 608, 608, 633, 633, 640, 640], "q = (1/2, 0, 1/2)": [32, 32, 32, 32, 57, 57, 57, 57, 65, 65, 65, 65, 111, 111, 111, 111, 134, 134, 134, 134, 157, 157, 157, 157, 177, 177, 177, 177, 215, 215, 215, 215, 268, 268, 268, 268, 326, 326, 326, 326, 407, 407, 407, 407, 483, 483, 483, 483, 529, 529, 529, 529, 603, 603, 603, 603, 637, 637, 637, 637], "q = (1/2, 1/2, 1/2)": [34, 34, 34, 34, 67, 67, 67, 67, 74, 74, 74, 74, 104, 104, 104, 104, 120, 120, 120, 120, 145, 145, 145, 145, 199, 199, 199, 199, 214, 214, 214, 214, 272, 272, 272, 272, 317, 317, 317, 317, 415, 415, 415, 415, 463, 463, 463, 463, 540, 540, 540, 540, 589, 589, 589, 589, 640, 640, 640, 640]}, "dispersion_cm-1": {"(ζ, 0, 0)": {"ζ = 0": [-63, -63, -46, -36, 0, 0, 0, 50, 58, 75, 76, 77, 100, 104, 108, 111, 111, 123, 130, 146, 146, 151, 159, 160, 169, 170, 193, 202, 205, 220, 236, 241, 248, 249, 253, 290, 304, 320, 332, 352, 353, 410, 412, 417, 423, 461, 490, 521, 523, 549, 555, 560, 588, 592, 612, 613, 619, 625, 629, 650], "ζ = 1/4*": [-47, -39, 16, 18, 33, 41, 47, 62, 65, 67, 74, 85, 86, 90, 117, 119, 120, 131, 134, 139, 141, 144, 164, 170, 170, 177, 181, 198, 206, 218, 231, 245, 247, 256, 257, 265, 318, 323, 329, 344, 404, 405, 405, 418, 420, 470, 491, 520, 524, 525, 542, 548, 595, 596, 610, 612, 627, 630, 632, 646], "ζ = 1/2": [30, 30, 32, 32, 53, 53, 60, 60, 63, 63, 70, 70, 107, 107, 120, 120, 127, 127, 138, 138, 147, 147, 160, 160, 177, 177, 179, 179, 203, 203, 234, 234, 260, 260, 270, 270, 324, 324, 327, 327, 406, 406, 408, 408, 480, 480, 485, 485, 528, 528, 531, 531, 599, 599, 608, 608, 633, 633, 640, 640]}, "(0, ζ, 0)": {"ζ = 0": [-78, -58, -46, -36, 0, 0, 0, 24, 51, 62, 75, 76, 77, 104, 108, 111, 111, 123, 130, 146, 151, 158, 160, 163, 169, 170, 193, 205, 219, 236, 237, 241, 248, 249, 253, 302, 304, 318, 320, 332, 353, 405, 410, 412, 417, 423, 490, 514, 549, 555, 557, 560, 588, 592, 612, 613, 618, 625, 629, 650], "ζ = 1/4*": [-30, -26, 7, 28, 33, 47, 49, 56, 61, 68, 69, 73, 79, 101, 109, 118, 127, 128, 133, 140, 148, 150, 155, 164, 168, 170, 193, 198, 218, 221, 226, 230, 236, 274, 278, 284, 305, 311, 321, 338, 344, 398, 409, 416, 419, 423, 493, 520, 544, 549, 557, 562, 569, 594, 604, 604, 623, 637, 638, 645], "ζ = 1/2": [-6, 2, 26, 45, 50, 52, 62, 66, 75, 84, 91, 92, 98, 98, 106, 114, 129, 131, 140, 143, 146, 150, 162, 164, 168, 181, 185, 193, 195, 213, 214, 229, 234, 265, 277, 292, 306, 309, 323, 328, 360, 387, 409, 418, 422, 426, 495, 525, 533, 545, 556, 562, 572, 572, 597, 617, 626, 639, 641, 642]}, "(0, 0, ζ)": {"ζ = 0": [-78, -63, -46, -36, 0, 0, 0, 24, 50, 62, 75, 76, 77, 104, 108, 111, 111, 123, 130, 146, 146, 151, 158, 160, 169, 170, 202, 205, 219, 236, 241, 246, 248, 249, 290, 296, 304, 318, 320, 332, 352, 353, 410, 412, 417, 423, 514, 521, 545, 555, 557, 560, 585, 588, 592, 612, 613, 625, 637, 650], "ζ = 1/4*": [-77, -69, -39, -20, -4, 19, 23, 27, 55, 56, 66, 76, 82, 97, 109, 109, 115, 124, 129, 137, 148, 155, 155, 159, 171, 171, 204, 212, 216, 233, 242, 246, 247, 248, 292, 296, 302, 306, 332, 336, 350, 350, 410, 411, 418, 422, 515, 520, 546, 555, 557, 557, 585, 586, 598, 612, 612, 619, 641, 649], "ζ = 1/2": [-74, -74, -23, -23, 4, 4, 42, 42, 50, 50, 69, 69, 89, 89, 107, 107, 125, 125, 126, 126, 151, 151, 158, 158, 172, 172, 209, 209, 224, 224, 245, 245, 247, 247, 297, 297, 298, 298, 343, 343, 344, 344, 411, 411, 420, 420, 517, 517, 551, 551, 556, 556, 585, 585, 609, 609, 612, 612, 646, 646]}}, "density_of_states": {"bin_width_cm-1": 40, "percent_of_modes": [4, 12, 8, 11, 8, 8, 6, 4, 5, 1, 7, 1, 3, 7, 4, 7, 3], "percent_imaginary": 2.0}, "mean_frequency_cm-1": null, "zero_point_energy_meV_per_atom": null, "vibrational_entropy_J_per_K_mol_atoms": null, "isochoric_heat_capacity_J_per_K_mol_atoms": null}, "structure": {"cell": {"a": 5.505, "b": 5.458, "c": 10.388}, "sites": [["Bi", "4d", 0.25, 0, 0.1107], ["In", "4e", 0.25, 0.5, 0.3727], ["O", "4c", 0, 0.3342, 0.25], ["O", "8f", 0.059, 0.2286, 0.9669]], "relaxed_in": "r²SCAN", "starting_structure": "a calculated one from the Alexandria database"}, "ground_state": {"method": "r²SCAN", "program": "our DFT code", "energy_above_hull_meV_per_atom": 70, "magnetic_order": "none"}, "notes_on_the_results": {"notes": ["There are imaginary modes at 3 of the 8 wavevectors that were calculated. The lowest calculated mode is 78i cm⁻¹ at Γ. It has 74% of its kinetic energy on O and 18% on In. O moves furthest. So the crystal would distort at 0 K, unless zero-point motion prevents it. Heat can make such a structure stable, which harmonic phonons can't show.", "The optical frequencies at Γ are without the shift of the longitudinal modes, which takes none above the highest.", "The sums over the modes don't count as values, since they need every mode to be real. With every imaginary mode, which is 2.0% of all, taken as a real one of the same size, the sums over the zone give a mean frequency of 279 cm⁻¹, a zero-point energy of 51.8 meV per atom, and at 298 K an entropy of 28.6 and a heat capacity of 20.6 J/(K·mol of atoms).", "The remaining notes are on the crystal's structure and ground state.", "Another structure of this formula, one from the Materials Project in space group Pna2_1, lies 42 meV per atom below the crystal."]}, "run_times": {"this_property": ["Our DFT code, r²SCAN single point (20 atoms, 64 k-points): 19 s on 4 vCPUs (AMD EPYC).", "Our DFT code, r²SCAN single point, 75 runs: from 10 s (20 atoms, 64 k-points) to 47 s (40 atoms, 32 k-points) on 16 vCPUs (AMD EPYC), summing to 38 min.", "Our DFT code, r²SCAN DFPT permittivity and Born charges with their ground state (20 atoms, 48 k-points, further k-points of its own for the field's response): 50 s on 16 vCPUs (AMD EPYC).", "phonopy, phonon spectrum and thermal properties from given force constants (20 atoms): 6 s on 4 vCPUs (AMD EPYC).", "phonopy, phonon density of states from given force constants (20 atoms): 3 s on 4 vCPUs (AMD EPYC).", "phonopy, phonon dispersion from given force constants (20 atoms): 2 s on 4 vCPUs (AMD EPYC).", "Together these used 10 vCPU-hours."]}}